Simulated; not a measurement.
{"formula": "C3H18ClLaNO13P3", "space_group": "Cc", "property": "spin–orbit splittings at the band edges", "method": {"name": "r²SCAN with spin–orbit coupling", "program": "dft", "known_error": "In our tests on 11 semiconductors with no atom heavier than tellurium, r²SCAN's split-off energies were typically 5% under the measured ones (in Carrier and Wei, arXiv:cond-mat/0403409), while its gaps are usually too narrow, and its spin splittings have had only one test against measurement (Sakano et al., arXiv:1205.3005)."}, "notes": ["The bands, and so the gap, were made self-consistent with spin–orbit coupling, with no atom moved.", "Coordinates of k are in the reciprocal axes of the conventional cell.", "The remaining notes are on the crystal's structure and ground state.", "The gap in r²SCAN+rVV10 is typically 20 to 30% too narrow, by our tests."], "structure": {"cell": {"a": 11.253, "b": 17.229, "c": 8.625, "beta": 114.84}, "sites": [["N", "4a", 0.0019, 0.1557, 0.0007], ["H", "4a", 0.0462, 0.1993, 0.089], ["H", "4a", 0.0651, 0.0704, 0.1915], ["H", "4a", 0.0527, 0.0843, 0.8384], ["H", "4a", 0.0715, 0.4206, 0.7055], ["H", "4a", 0.0557, 0.4699, 0.3494], ["H", "4a", 0.0306, 0.428, 0.1779], ["H", "4a", 0.0908, 0.1035, 0.5049], ["H", "4a", 0.1794, 0.1001, 0.0446], ["H", "4a", 0.1771, 0.3207, 0.986], ["H", "4a", 0.2181, 0.091, 0.6692], ["H", "4a", 0.2553, 0.0384, 0.4689], ["H", "4a", 0.2888, 0.5046, 0.682], ["H", "4a", 0.3494, 0.1013, 0.3538], ["H", "4a", 0.3041, 0.355, 0.3216], ["H", "4a", 0.3728, 0.0117, 0.9701], ["H", "4a", 0.4048, 0.3028, 0.2465], ["H", "4a", 0.4278, 0.4558, 0.5038], ["H", "4a", 0.4428, 0.1202, 0.1718], ["La", "4a", 0.0194, 0.2966, 0.4153], ["C", "4a", 0.0999, 0.1278, 0.9373], ["C", "4a", 0.3817, 0.312, 0.3554], ["C", "4a", 0.4715, 0.4089, 0.5953], ["P", "4a", 0.1693, 0.2065, 0.8599], ["P", "4a", 0.3272, 0.2211, 0.4136], ["P", "4a", 0.3659, 0.3877, 0.7039], ["O", "4a", 0.0065, 0.4277, 0.274], ["O", "4a", 0.0698, 0.2401, 0.6963], ["O", "4a", 0.1579, 0.0651, 0.5659], ["O", "4a", 0.18, 0.2227, 0.3504], ["O", "4a", 0.205, 0.266, 0.0122], ["O", "4a", 0.234, 0.3606, 0.578], ["O", "4a", 0.2905, 0.1724, 0.8551], ["O", "4a", 0.3062, 0.0255, 0.4022], ["O", "4a", 0.3577, 0.4726, 0.7705], ["O", "4a", 0.3641, 0.1554, 0.3128], ["O", "4a", 0.4092, 0.2126, 0.6026], ["O", "4a", 0.439, 0.3392, 0.8601], ["O", "4a", 0.4891, 0.0941, 0.1128], ["Cl", "4a", 0.1447, 0.4347, 0.0123]], "relaxed_in": "r²SCAN+rVV10", "starting_structure": "a measured one from the Crystallography Open Database"}, "values": {"r²SCAN_gap_without_the_coupling_eV": 6.14, "r²SCAN_gap_with_the_coupling_eV": 6.06, "valence_top_at": "zone-boundary point k = (0, 1, 0)", "conduction_bottom_at": "zone-boundary point k = (0.5, 0.5, −0.5)", "valence_spin_splitting_meV": 0, "valence_spin_splitting_coefficient_α_eV_Å": "under 0.05", "conduction_spin_splitting_meV": 0, "conduction_spin_splitting_coefficient_α_eV_Å": "under 0.05"}, "ground_state": {"method": "r²SCAN+rVV10", "program": "dft", "energy_above_hull_meV_per_atom": 104, "magnetic_order": "none"}, "notes_on_the_results": {"notes": ["Without the coupling, neither edge is a threefold level that lies clear of the other bands, so no split-off energy is given.", "Spins at the valence edge: the band's two branches lie within 1 meV of each other. Near the zone-boundary point k = (0, 1, 0) they have no splitting that is linear in k, or one with a coefficient under 0.05 eV Å.", "Spins at the conduction edge: the band's two branches lie within 1 meV of each other. Near the zone-boundary point k = (0.5, 0.5, −0.5) they have no splitting that is linear in k, or one with a coefficient under 0.05 eV Å. The fit gives about 0.007, which is too small to be resolved here."]}, "run_times": {"this_property": ["r²SCAN single point, 2 runs (80 atoms): 15 s (16 k-points) and 38 s (60 k-points) on 16 vCPUs (AMD EPYC).", "r²SCAN single point with band energies, 2 runs (80 atoms, 16 k-points): 16 s (bands at 5 k-points) and 46 s (bands at 46 k-points) on 16 vCPUs (AMD EPYC).", "r²SCAN+SOC single point with band energies (80 atoms, 16 k-points, with a search for the band edges over many further k-points): 3.9 min on 16 vCPUs (AMD EPYC).", "Together these used 94 vCPU-minutes."]}}